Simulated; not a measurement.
{"formula": "CsVP2S7", "space_group": "C2", "property": "band gap", "method": {"name": "HSE06, without phonons or spin–orbit coupling", "program": "dft", "known_error": "In our tests on 44 magnetic insulators of 3d metals, HSE06 missed the measured gap, mostly an edge of absorption, by 0.7 eV on average, and was usually too wide."}, "notes": ["Whether the gap is direct is judged in the zone of the magnetic cell, which is twice as large as the crystal's primitive cell and folds its bands.", "HSE06 can open a false gap in a magnetic chalcogenide, pnictide or intermetallic compound of V, Cr, Fe, Co or Ni that is really a metal, or make a real gap far too wide: in one of our tests three times the measured one.", "The remaining notes are on the crystal's structure and ground state.", "r²SCAN can choose the wrong magnetic order, or give one to a crystal that really has none."], "caution": "The crystal's structure or ground state is in some doubt; see the notes after the results.", "structure": {"cell": {"a": 8.649, "b": 9.667, "c": 6.937, "beta": 97.58}, "sites": [["Cs", "2a", 0, 0, 0], ["V", "2b", 0, 0.6051, 0.5], ["P", "4c", 0.1977, 0.2492, 0.5785], ["S", "2b", 0, 0.1166, 0.5], ["S", "4c", 0.132, 0.4215, 0.7095], ["S", "4c", 0.1614, 0.6317, 0.2326], ["S", "4c", 0.1895, 0.7666, 0.6596]], "relaxed_in": "r²SCAN", "starting_structure": "a measured one from the Crystallography Open Database"}, "values": {"band_gap_eV": 2.46, "gap_type": "indirect, but nearly direct", "least_direct_gap_eV": 2.48}, "ground_state": {"method": "r²SCAN", "program": "dft", "energy_above_hull_meV_per_atom": 0, "band_gap_eV": 0.87, "magnetic_order": "antiferromagnetic"}, "notes_on_the_results": {"notes": ["The remaining notes are on the crystal's structure and ground state.", "Its volume ends 5% larger than in the measured structure from which it began, which is beyond the usual error."]}, "run_times": {"this_property": ["HSE06 single point with band energies (22 atoms, 16 k-points, bands at 4 k-points, spin-polarised): 42 s on 32 vCPUs (AMD EPYC)."]}}